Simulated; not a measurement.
{"formula": "Cu2HgGe0.467Sn0.533S4", "space_group": "I-42m", "property": "random alloy", "of": {"alloy": "Cu2HgGe1-xSnxS4", "x": 0.533}, "method": {"name": "r²SCAN on a special quasirandom cell of 120 atoms, at 0 K and without the entropy of mixing; the gap is HSE06's without spin–orbit coupling, self-consistent on one k-point, plus what a dense mesh adds in the end members, and with degenerate band edges averaged", "program": "The DFT code, and icet 4.0 for the arrangement", "known_error": "In our tests on 80 compounds of Cu or Ag, HSE06 missed the measured gap by 0.35 eV on average, and was usually too narrow; in 15 alloys, mostly of tetrahedral semiconductors, its bowing was 0.2 eV off on average."}, "notes": ["In our tests two codes' mixing energies differed by up to 1.3 meV per atom, which here would be 0.04 eV in the interaction parameter.", "The cell has only 15 shared sites, so it is a rough stand-in for a random alloy.", "The distances are means over each shared site's 4 nearest atoms."], "caution": "Some of these results are doubtful; see the notes after them.", "structure": {"cell": {"a": 5.548, "c": 10.732}, "sites": [["Cu", "4d", 0, 0.5, 0.25], ["Hg", "2a", 0, 0, 0], [{"Ge": 0.467, "Sn": 0.533}, "2b", 0, 0, 0.5], ["S", "8i", 0.2331, 0.2331, 0.3617]], "relaxed_in": "r²SCAN", "starting_structure": "one between the relaxed Cu2HgGeS4 and Cu2HgSnS4, both begun in the structure of Cu2HgGeS4, which is a measured one from the Crystallography Open Database"}, "values": {"band_gap_eV": 0.87, "band_gap_with_spin_orbit_eV": null, "gap_type": "direct", "valence_top_at": "Γ", "conduction_bottom_at": "Γ", "bowing_at_this_x_eV": 0.04, "end_members_gaps_in_this_structure_eV": {"Cu2HgGeS4": 1.09, "Cu2HgSnS4": 0.69}, "mixing_energy_meV_per_atom": 2.8, "interaction_parameter_eV_per_shared_site": 0.089, "formation_energy_eV_per_atom": -0.379, "density_g_per_cm3": 5.56, "volume_Å3_per_atom": 20.65, "volume_above_vegards_law_percent": 0.0, "mean_nearest_neighbour_distances_Å": {"Ge–S": 2.27, "Sn–S": 2.43}}, "ground_state": {"method": "r²SCAN", "program": "dft", "energy_above_hull_meV_per_atom": 9}, "notes_on_the_results": {"notes": ["The gap with spin–orbit coupling has no value, since the coupling may have inverted r²SCAN's bands, whose gap is 0.11 eV without it. Taken as it stands, the coupling's change of −0.02 eV would give 0.85 eV.", "Among measured and predicted phases the hull is of Cu3GeS4 (I-42m), Cu3SnS4 (I-42m), HgS (P3_221), SnS2 (P-3m1) and Hg, and lies 6 meV per atom below the end members in this structure, from which the mixing energy is taken.", "The structure is the supercell's average, in Cu2HgGeS4's symmetry, and the atoms lie up to 0.14 Å from its sites. A learned potential took the relaxation's first steps, and DFT finished it.", "The formation energy is relative to fcc Cu, solid Hg, diamond Ge, grey Sn and orthorhombic S₈."]}, "run_times": {"this_property": ["r²SCAN single point, 6 runs (8 atoms): from 6 s (75 k-points, spin-polarised, light settings) to 15 s (245 k-points) on 4 vCPUs, summing to 62 s.", "r²SCAN relaxation (8 atoms, 147 k-points, 4 steps): 7 s on 4 vCPUs (AMD EPYC 9R45).", "r²SCAN single point with band energies, 3 runs (8 atoms, 147 k-points): from 5 s (bands at 3 k-points) to 17 s (bands at 90 k-points) on 4 vCPUs (AMD EPYC), summing to 31 s.", "r²SCAN+SOC single point with band energies (8 atoms, 75 k-points, bands at 8 k-points): 19 s on 4 vCPUs (AMD EPYC).", "r²SCAN+SOC single point with band energies (8 atoms, 75 k-points, with a search for the band edges over many further k-points): 12 s on 16 vCPUs (AMD EPYC).", "The learned potential PET-MAD, first guess at the structure, which DFT may not use (8 atoms): 13 s on 4 vCPUs (AMD EPYC).", "r²SCAN single point, 7 runs (8 atoms): from 9 s (200 k-points, light settings) to 18 s (120 k-points) on 4 vCPUs (AMD EPYC), summing to 97 s.", "r²SCAN relaxation (8 atoms, 245 k-points, 4 steps): 17 s on 4 vCPUs (AMD EPYC).", "r²SCAN relaxation (120 atoms, 2×2×2 k-mesh, 4 steps): 2.1 min on 16 vCPUs (AMD EPYC).", "r²SCAN single point with band energies, 5 runs (8 atoms): from 7 s (15 k-points, bands at 3 k-points) to 16 s (245 k-points, bands at 115 k-points) on 4 vCPUs (AMD EPYC), summing to 53 s.", "r²SCAN single point with band energies, 2 runs: 18 s (8 atoms, 245 k-points, bands at 394 k-points) and 27 s (120 atoms, 1 k-point, bands at 1 k-point) on 16 vCPUs (AMD EPYC).", "The learned potential PET-MAD, relaxations of the shaken end members, with the choice of their supercell (120 atoms): 44 s on 4 vCPUs (Intel Xeon).", "HSE06 single point with band energies, 4 runs (8 atoms, bands at 3 k-points): from 17 s (15 k-points) to 19 s (5×5×5 k-mesh) on 16 vCPUs (AMD EPYC), summing to 73 s.", "icet and the learned potential PET-MAD, search for a special quasirandom structure, and its relaxation to start DFT from (120 atoms): 32 s on 4 vCPUs (Intel Xeon).", "r²SCAN+SOC single point with band energies, 2 runs (8 atoms, 15 k-points, bands at 3 k-points): 19 to 21 s each on 4 vCPUs (AMD EPYC).", "r²SCAN+SOC single point with band energies (120 atoms, 1 k-point, bands at 1 k-point): 1.9 min on 16 vCPUs (AMD EPYC).", "HSE06 single point with unfolded bands (120 atoms, 1 k-point, bands at 1 k-point): 25 min on 32 vCPUs (AMD EPYC).", "Together these used 16 vCPU-hours.", "Of these, the runs added for a random alloy's supercell (methods run: r²SCAN, a learned potential, HSE06, r²SCAN+SOC) used 15 vCPU-hours.", "A calculation may also rest on runs that weren't added for it.", "Its runs, timed or not, include those on its pure end members."]}}